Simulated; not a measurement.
{"formula": "La8O8Te3Se", "space_group": "P4/mmm", "property": "infrared spectrum", "method": {"name": "r²SCAN, from the harmonic vibrations at Γ and the Born charges", "program": "dft", "known_error": "In our tests of r²SCAN on 200 measured infrared and Raman lines of 41 crystals, half of the frequencies were within 1.6% and nine in ten within 7%, soft ones worst, but no intensity was compared with a measurement."}, "notes": ["Only a few kinds of bond are examined in naming a mode's motion, so it may also stretch others.", "The lines are at their harmonic, transverse frequencies. Stability away from Γ wasn't calculated. Intensities are areas, averaged over directions and for a mole of the formula as it's written. A relative one has the largest as 100, and is null where symmetry forbids the line. Brackets give the direction of the field that is absorbed. Only the main shares of the kinetic energy are given.", "The values leave out spin–orbit coupling.", "The remaining notes are on the crystal's structure and ground state.", "The gap in r²SCAN is typically 20 to 30% too narrow, by our tests.", "With spin–orbit coupling a gap in r²SCAN is usually too narrow, so it needn't be nearer the real one than the gap without."], "caution": "Some of these results are doubtful; see the notes after them.", "values": {"infrared_active_lines": 18, "strongest_line_cm-1": 297, "its_intensity_km_per_mol": 8767, "total_intensity_km_per_mol": 17782, "highest_polar_longitudinal_frequency_cm-1": 529, "lines": [{"frequency_cm-1": 14, "symmetry": "Eg", "relative_intensity": null, "raman_active": true, "kinetic_energy": "La 77%, Te 16%"}, {"frequency_cm-1": 23, "symmetry": "Eu (⊥ c)", "relative_intensity": 0, "raman_active": false, "kinetic_energy": "La 74%"}, {"frequency_cm-1": 33, "symmetry": "Eg", "relative_intensity": null, "raman_active": true, "kinetic_energy": "La 88%"}, {"frequency_cm-1": 51, "symmetry": "A1g", "relative_intensity": null, "raman_active": true, "kinetic_energy": "La 63%, Te 30%"}, {"frequency_cm-1": 51, "symmetry": "A2u (∥ c)", "relative_intensity": 0, "raman_active": false, "kinetic_energy": "La 68%, Te 16%"}, {"frequency_cm-1": 56, "symmetry": "Eu (⊥ c)", "relative_intensity": 3, "raman_active": false, "kinetic_energy": "Se 85%"}, {"frequency_cm-1": 65, "symmetry": "Eu (⊥ c)", "relative_intensity": 0, "raman_active": false, "kinetic_energy": "Te 85%"}, {"frequency_cm-1": 69, "symmetry": "Eg", "relative_intensity": null, "raman_active": true, "kinetic_energy": "Te 80%, La 19%"}, {"frequency_cm-1": 73, "symmetry": "Eu (⊥ c)", "relative_intensity": 8, "raman_active": false, "kinetic_energy": "Te 72%, La 26%"}, {"frequency_cm-1": 88, "symmetry": "A1g", "relative_intensity": null, "raman_active": true, "kinetic_energy": "La 90%"}, {"frequency_cm-1": 94, "symmetry": "A2u (∥ c)", "relative_intensity": 6, "raman_active": false, "kinetic_energy": "Te 66%, La 27%"}, {"frequency_cm-1": 101, "symmetry": "A2u (∥ c)", "relative_intensity": 0, "raman_active": false, "kinetic_energy": "Te 71%, Se 17%"}, {"frequency_cm-1": 116, "symmetry": "Eg", "relative_intensity": null, "raman_active": true, "kinetic_energy": "La 99%"}, {"frequency_cm-1": 117, "symmetry": "Eu (⊥ c)", "relative_intensity": 0, "raman_active": false, "kinetic_energy": "La 99%"}, {"frequency_cm-1": 118, "symmetry": "A1g", "relative_intensity": null, "raman_active": true, "kinetic_energy": "Te 67%, La 30%"}, {"frequency_cm-1": 119, "symmetry": "Eg", "relative_intensity": null, "raman_active": true, "kinetic_energy": "La 99%"}, {"frequency_cm-1": 120, "symmetry": "Eu (⊥ c)", "relative_intensity": 0, "raman_active": false, "kinetic_energy": "La 98%"}, {"frequency_cm-1": 128, "symmetry": "A2u (∥ c)", "relative_intensity": 0, "raman_active": false, "kinetic_energy": "Se 57%, La 24%, Te 17%"}, {"frequency_cm-1": 193, "symmetry": "A2u (∥ c)", "relative_intensity": 0, "raman_active": false, "kinetic_energy": "La 93%"}, {"frequency_cm-1": 196, "symmetry": "A2u (∥ c)", "relative_intensity": 0, "raman_active": false, "kinetic_energy": "La 96%"}, {"frequency_cm-1": 196, "symmetry": "A1g", "relative_intensity": null, "raman_active": true, "kinetic_energy": "La 97%"}, {"frequency_cm-1": 199, "symmetry": "A1g", "relative_intensity": null, "raman_active": true, "kinetic_energy": "La 100%"}, {"frequency_cm-1": 297, "symmetry": "Eu (⊥ c)", "relative_intensity": 100, "raman_active": false, "kinetic_energy": "O 91%", "motion": "stretches La–O"}, {"frequency_cm-1": 297, "symmetry": "Eg", "relative_intensity": null, "raman_active": true, "kinetic_energy": "O 91%", "motion": "stretches La–O"}, {"frequency_cm-1": 298, "symmetry": "Eu (⊥ c)", "relative_intensity": 28, "raman_active": false, "kinetic_energy": "O 91%", "motion": "stretches La–O"}, {"frequency_cm-1": 299, "symmetry": "B1g", "relative_intensity": null, "raman_active": true, "kinetic_energy": "O 100%", "motion": "stretches La–O"}, {"frequency_cm-1": 299, "symmetry": "B2u", "relative_intensity": null, "raman_active": false, "kinetic_energy": "O 100%", "motion": "stretches La–O"}, {"frequency_cm-1": 299, "symmetry": "Eg", "relative_intensity": null, "raman_active": true, "kinetic_energy": "O 91%", "motion": "stretches La–O"}, {"frequency_cm-1": 301, "symmetry": "B2u", "relative_intensity": null, "raman_active": false, "kinetic_energy": "O 100%", "motion": "stretches La–O"}, {"frequency_cm-1": 301, "symmetry": "B1g", "relative_intensity": null, "raman_active": true, "kinetic_energy": "O 100%", "motion": "stretches La–O"}, {"frequency_cm-1": 414, "symmetry": "A2u (∥ c)", "relative_intensity": 55, "raman_active": false, "kinetic_energy": "O 92%", "motion": "stretches La–O"}, {"frequency_cm-1": 423, "symmetry": "Eu (⊥ c)", "relative_intensity": 0, "raman_active": false, "kinetic_energy": "O 100%", "motion": "stretches La–O"}, {"frequency_cm-1": 423, "symmetry": "Eg", "relative_intensity": null, "raman_active": true, "kinetic_energy": "O 100%", "motion": "stretches La–O"}, {"frequency_cm-1": 424, "symmetry": "Eg", "relative_intensity": null, "raman_active": true, "kinetic_energy": "O 100%", "motion": "stretches La–O"}, {"frequency_cm-1": 424, "symmetry": "Eu (⊥ c)", "relative_intensity": 0, "raman_active": false, "kinetic_energy": "O 100%", "motion": "stretches La–O"}, {"frequency_cm-1": 528, "symmetry": "A1g", "relative_intensity": null, "raman_active": true, "kinetic_energy": "O 90%", "motion": "stretches La–O"}, {"frequency_cm-1": 529, "symmetry": "A2u (∥ c)", "relative_intensity": 0, "raman_active": false, "kinetic_energy": "O 90%", "motion": "stretches La–O"}, {"frequency_cm-1": 529, "symmetry": "A1g", "relative_intensity": null, "raman_active": true, "kinetic_energy": "O 90%", "motion": "stretches La–O"}]}, "structure": {"cell": {"a": 4.105, "c": 26.143}, "sites": [["La", "2g", 0, 0, 0.1727], ["La", "2g", 0, 0, 0.3331], ["La", "2h", 0.5, 0.5, 0.0802], ["La", "2h", 0.5, 0.5, 0.4254], ["O", "4i", 0, 0.5, 0.1264], ["O", "4i", 0, 0.5, 0.3793], ["Te", "1a", 0, 0, 0], ["Te", "2h", 0.5, 0.5, 0.2529], ["Se", "1b", 0, 0, 0.5]], "relaxed_in": "r²SCAN", "starting_structure": "a calculated one from the Materials Project"}, "ground_state": {"method": "r²SCAN", "program": "dft", "energy_above_hull_meV_per_atom": 4, "magnetic_order": "none"}, "notes_on_the_results": {"notes": ["By symmetry, the optical modes are 7A1g + 2B1g + 9Eg, seen in Raman spectra alone; 8A2u + 10Eu, seen in infrared spectra alone; and 2B2u, seen in neither.", "The Born charges, as means over directions and each element's atoms, are 4.35 for La, −3.08 for O, −2.51 for Te and −2.65 for Se.", "The lowest vibration at Γ, at 14 cm⁻¹, is too near zero to tell whether the crystal would distort."]}, "run_times": {"this_property": ["r²SCAN DFPT Γ-point phonons, permittivity and Born charges with their ground state (20 atoms, 49 k-points, further k-points of its own for the field's response): 1.8 min on 16 vCPUs (Intel Xeon)."]}}